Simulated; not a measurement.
{"material": "amorphous SiO₂/largely crystalline HfO₂ with an oxide layer of 75% Y and 25% Mo", "family": "dipole layers between amorphous silica and largely crystalline hafnia", "design": {"dopant": "Y", "codopant": "Mo", "share": 25}, "added_cations_1e14_per_cm2": {"Mo": 1.81, "Y": 5.44}, "method": "Learned potentials made this structure. NEP89 quenched the two films, and PET-MAD relaxed them, and then, with every mass set to 25 u, melted the middle of the stack at 5000 K, held it at 3200 K for 4.5 ps, cooled it to 1400 K in 9 ps and then to 100 K, and relaxed it. r²SCAN at 500 eV (PAW, Γ point, dipole correction) then relaxed it for up to 12 steps, towards 0.12 eV/Å. Atoms tagged 0 stayed where the potentials put them, and those tagged 2 moved as one body. The undoped stacks' and crystalline oxides' values were calculated beforehand in the DFT code, with the same PAW files. A threshold shift is the vacuum step of a blank, which is the same stack with a layer of HfO₂, less this stack's.", "check_against_measurements": "This method missed its check: for six elements, differences between mean shifts were 0.32 V off, where 0.25 was allowed and predicting no change gives 0.44. That supports a large change's direction, and not its size. The other quantities are unchecked. No measured shift was compared for Mo. Measured with Y alone, in other stacks: −0.14 V for 0.1 nm of its oxide, and −0.22 V for 0.7 nm (Zheng et al., IEEE Transactions on Electron Devices, 2022).", "limits": "There is no silicon channel, gate metal or fixed charge, and the layer was put at the interface by hand. The potentials have no explicit long-range electrostatics. PET-MAD's energies favour large dipoles more than r²SCAN's do, so it probably exaggerates differences between layers. The slab's free faces can set its gap. The melt's height is fixed by an assumed volume for each oxide, which the added thickness mostly repeats.", "note": "This is one small glass. Its step scatters from glass to glass by 0.6 to 1.2 V, depending on the layer, so only the mean of many is a prediction. A state's shares are as the DFT code divides it among the atoms, and another division would give other shares.", "zero_of_the_shifts": "The blank only adds HfO₂ to HfO₂, which should shift nothing, yet its vacuum step lies 0.26 ± 0.05 V from that of the stack with no layer, for an unknown cause. So the zero of these shifts is unsure by about that much, and those from the blank were mostly more negative than the measured ones.", "threshold_shift_of_all_cells_V": {"mean": -0.419, "standard_error": 0.08, "cells": 128, "mean_from_the_stack_with_no_layer": -0.154}, "r2SCAN": {"vacuum_step_hafnia_less_silica_eV": -0.752, "slab_gap_eV": 3.081, "highest_filled_state_shares": {"O": 0.94, "Si": 0.0, "Hf": 0.04, "Y": 0.01, "Mo": 0.01}, "lowest_empty_state_shares": {"O": 0.4, "Si": 0.0, "Hf": 0.02, "Y": 0.03, "Mo": 0.55}, "threshold_shift_V": -0.797, "largest_force_left_eV_per_angstrom": 0.482, "dopants": {"Mo": {"effective_coordination_number": 3.77, "oxygen_bond_angstrom": 1.777, "share_of_its_oxygens_on_Si": 0.0, "share_of_its_oxygens_on_Hf": 0.67}, "Y": {"effective_coordination_number": 5.17, "oxygen_bond_angstrom": 2.248, "share_of_its_oxygens_on_Si": 0.14, "share_of_its_oxygens_on_Hf": 0.82}}, "Si_O_Si_bridges": 46, "oxygens_on_one_Si": 4, "O_O_bonds": 0}, "structure_from_the_learned_potentials": {"cell_angstrom": [10.5, 10.5, 30.0], "elements": "O O Si O O O O O O O Si O O O Si Si O O Si Si O O Si Si O O Si O Si Si O Si Si Si Si Si O Si Si O Si O Si O O O O O Si O O O O O O Si O O O O O O O Si O O Si O O O O O Hf O O Hf O O O O O Hf Hf Hf O Hf O O O O Hf O O O Hf O O Hf Hf O O O O O O O Hf O O O Hf Hf Hf O O O O O O O O Hf O O O Hf Hf Hf O Hf O Hf O O Hf O O O O Hf Hf Hf O O O O O O Y Y Y O O O O O O O Y Mo Mo O O O Y Y O", "tags": "01011101001011010000100101111100011100000000010100001111011111011111100021121221221111222221221111221121121221112112212122112112122221121122122111111111111111111111111", "positions_angstrom": [[8.918, 8.432, 8.558], [3.193, 0.03, 12.397], [9.775, 1.052, 7.324], [8.023, 10.204, 10.35], [9.596, 8.199, 11.354], [5.615, 0.524, 11.233], [4.837, 8.443, 8.156], [10.422, 6.439, 13.428], [6.283, 1.078, 8.772], [0.777, 1.049, 6.737], [6.377, 8.002, 12.03], [5.702, 6.305, 5.728], [0.933, 10.426, 10.878], [4.788, 6.54, 10.134], [7.134, 6.383, 6.6], [1.599, 10.239, 12.358], [3.78, 4.45, 5.473], [2.109, 9.531, 5.612], [1.842, 8.138, 6.454], [5.511, 2.351, 8.126], [7.154, 8.804, 13.14], [2.535, 3.349, 7.427], [4.111, 5.93, 6.124], [7.901, 3.85, 10.561], [6.579, 3.515, 7.904], [1.294, 8.703, 12.747], [0.522, 1.271, 10.085], [4.34, 4.61, 11.978], [10.313, 7.986, 12.852], [8.523, 8.652, 10.161], [4.159, 5.885, 7.747], [8.142, 3.76, 7.626], [2.794, 3.078, 8.996], [0.854, 2.448, 12.622], [2.796, 4.309, 11.609], [0.986, 5.224, 13.678], [8.94, 2.442, 7.025], [2.239, 0.499, 6.31], [9.228, 8.556, 6.968], [8.087, 7.658, 6.198], [5.133, 6.892, 8.591], [8.111, 5.044, 6.6], [3.501, 2.99, 6.162], [4.367, 2.756, 9.195], [4.866, 2.257, 6.652], [0.022, 2.329, 11.226], [2.849, 6.98, 5.805], [6.47, 4.624, 10.449], [3.508, 9.333, 8.486], [3.264, 0.193, 7.592], [6.653, 6.576, 8.142], [2.259, 8.384, 8.023], [7.166, 7.841, 10.606], [1.913, 5.419, 12.355], [2.383, 2.889, 12.281], [4.346, 10.036, 11.383], [0.204, 7.961, 6.51], [2.504, 4.307, 10.02], [7.541, 2.263, 10.708], [6.014, 6.443, 12.487], [4.894, 8.622, 11.895], [0.933, 0.954, 13.274], [8.663, 4.085, 9.137], [6.893, 0.871, 10.275], [3.562, 9.799, 9.997], [8.573, 4.37, 11.887], [5.438, 5.527, 11.223], [1.858, 1.856, 9.421], [1.775, 5.064, 15.044], [9.102, 10.183, 6.715], [2.8, 1.732, 5.38], [9.939, 0.973, 8.944], [10.313, 8.174, 24.194], [5.066, 0.066, 20.98], [8.514, 5.179, 17.187], [6.813, 2.926, 24.196], [1.618, 5.407, 21.005], [1.566, 4.219, 24.568], [3.313, 1.45, 22.807], [7.008, 7.666, 19.318], [10.311, 9.425, 22.61], [3.313, 2.924, 24.194], [6.809, 4.228, 16.917], [10.434, 9.401, 20.447], [3.49, 7.889, 18.723], [6.652, 8.767, 17.255], [8.563, 1.78, 24.62], [3.313, 6.701, 22.808], [6.814, 6.7, 22.808], [8.561, 9.469, 24.568], [8.563, 5.588, 23.095], [8.556, 10.069, 20.886], [10.314, 6.703, 22.804], [1.562, 1.778, 24.618], [1.628, 1.324, 19.004], [8.423, 0.936, 18.23], [4.756, 2.714, 20.28], [10.26, 4.064, 20.507], [3.313, 8.174, 24.195], [5.062, 1.778, 24.62], [3.154, 0.032, 18.981], [8.472, 7.909, 17.187], [10.312, 1.452, 22.808], [4.94, 5.347, 20.913], [5.597, 7.057, 16.979], [5.064, 7.028, 24.62], [5.116, 6.584, 19.272], [6.812, 9.424, 22.612], [10.312, 4.175, 22.614], [4.568, 9.556, 16.869], [6.664, 9.307, 20.529], [8.168, 10.142, 14.247], [6.814, 8.173, 24.195], [1.499, 0.212, 20.939], [4.991, 8.012, 20.736], [5.059, 4.219, 24.569], [8.559, 4.22, 24.57], [3.474, 7.539, 15.279], [6.813, 1.451, 22.808], [9.676, 0.226, 15.862], [8.565, 7.028, 24.62], [5.063, 0.338, 23.095], [8.328, 2.782, 16.092], [3.21, 5.3, 18.877], [3.313, 4.174, 22.61], [3.31, 4.009, 20.522], [8.6, 6.328, 18.738], [1.562, 0.339, 23.093], [1.664, 8.156, 20.668], [5.063, 5.589, 23.096], [5.062, 9.468, 24.568], [8.561, 0.34, 23.095], [6.812, 4.173, 22.612], [8.132, 1.426, 13.538], [3.383, 9.27, 20.498], [1.561, 9.469, 24.566], [0.076, 5.258, 18.877], [8.638, 5.443, 20.778], [3.313, 9.423, 22.611], [10.313, 2.924, 24.196], [1.521, 6.674, 19.302], [1.562, 5.589, 23.096], [1.562, 7.028, 24.62], [1.948, 9.644, 16.271], [0.358, 2.366, 17.608], [3.014, 2.418, 17.939], [1.541, 2.895, 20.28], [10.113, 7.764, 19.245], [5.182, 6.079, 14.942], [10.42, 8.782, 16.958], [2.643, 4.295, 16.922], [6.475, 2.732, 18.139], [8.873, 2.786, 20.265], [4.676, 4.548, 16.355], [6.317, 10.087, 18.73], [6.844, 4.709, 14.864], [1.554, 7.279, 17.304], [6.597, 5.236, 18.797], [8.322, 3.509, 13.812], [9.333, 1.596, 16.996], [3.159, 8.479, 16.731], [6.993, 9.97, 15.763], [9.659, 8.785, 14.087], [0.281, 10.29, 18.622], [4.924, 1.315, 18.559], [6.864, 3.628, 20.324], [0.205, 3.668, 13.54]]}, "structure_after_r2SCAN": {"cell_angstrom": [10.5, 10.5, 30.0], "elements": "O O Si O O O O O O O Si O O O Si Si O O Si Si O O Si Si O O Si O Si Si O Si Si Si Si Si O Si Si O Si O Si O O O O O Si O O O O O O Si O O O O O O O Si O O Si O O O O O Hf O O Hf O O O O O Hf Hf Hf O Hf O O O O Hf O O O Hf O O Hf Hf O O O O O O O Hf O O O Hf Hf Hf O O O O O O O O Hf O O O Hf Hf Hf O Hf O Hf O O Hf O O O O Hf Hf Hf O O O O O O Y Y Y O O O O O O O Y Mo Mo O O O Y Y O", "tags": "01011101001011010000100101111100011100000000010100001111011111011111100021121221221111222221221111221121121221112112212122112112122221121122122111111111111111111111111", "positions_angstrom": [[8.918, 8.432, 8.558], [3.159, 0.098, 12.395], [9.775, 1.052, 7.324], [8.009, 10.24, 10.33], [9.554, 8.259, 11.351], [5.583, 0.556, 11.228], [4.837, 8.443, 8.156], [10.345, 6.579, 13.467], [6.283, 1.078, 8.772], [0.777, 1.049, 6.737], [6.349, 8.051, 11.967], [5.702, 6.305, 5.728], [0.888, 10.498, 10.918], [4.766, 6.564, 10.123], [7.134, 6.383, 6.6], [1.556, 10.348, 12.397], [3.78, 4.45, 5.473], [2.109, 9.531, 5.612], [1.842, 8.138, 6.454], [5.511, 2.351, 8.126], [7.182, 8.934, 12.948], [2.535, 3.349, 7.427], [4.111, 5.93, 6.124], [7.858, 3.879, 10.546], [6.579, 3.515, 7.904], [1.205, 8.83, 12.806], [0.491, 1.324, 10.098], [4.178, 4.842, 12.043], [10.22, 8.124, 12.874], [8.492, 8.688, 10.145], [4.159, 5.885, 7.747], [8.142, 3.76, 7.626], [2.794, 3.078, 8.996], [0.773, 2.577, 12.61], [2.682, 4.449, 11.526], [0.918, 5.36, 13.505], [8.94, 2.442, 7.025], [2.239, 0.499, 6.31], [9.228, 8.556, 6.968], [8.087, 7.658, 6.198], [5.133, 6.892, 8.591], [8.111, 5.044, 6.6], [3.501, 2.99, 6.162], [4.367, 2.756, 9.195], [4.866, 2.257, 6.652], [-0.028, 2.412, 11.202], [2.849, 6.98, 5.805], [6.36, 4.565, 10.495], [3.508, 9.333, 8.486], [3.264, 0.193, 7.592], [6.653, 6.576, 8.142], [2.259, 8.384, 8.023], [7.117, 7.879, 10.526], [1.656, 5.557, 12.068], [2.296, 3.055, 12.263], [4.306, 10.072, 11.387], [0.204, 7.961, 6.51], [2.524, 4.368, 9.933], [7.528, 2.292, 10.686], [6.03, 6.498, 12.442], [4.85, 8.65, 11.886], [0.909, 1.098, 13.283], [8.663, 4.085, 9.137], [6.874, 0.896, 10.282], [3.538, 9.818, 9.992], [8.546, 4.475, 11.828], [5.399, 5.578, 11.236], [1.849, 1.883, 9.452], [2.0, 5.222, 14.683], [9.102, 10.183, 6.715], [2.8, 1.732, 5.38], [9.939, 0.973, 8.944], [9.986, 8.422, 23.849], [4.759, 0.266, 20.602], [8.14, 5.382, 16.782], [6.486, 3.174, 23.852], [1.293, 5.657, 20.65], [1.239, 4.468, 24.224], [2.986, 1.699, 22.462], [6.683, 7.851, 18.966], [9.984, 9.674, 22.266], [2.986, 3.173, 23.85], [6.41, 4.378, 16.68], [10.094, 9.609, 20.088], [3.1, 8.1, 18.42], [6.27, 8.912, 16.906], [8.236, 2.029, 24.276], [2.986, 6.95, 22.464], [6.487, 6.949, 22.464], [8.234, 9.718, 24.224], [8.236, 5.837, 22.751], [8.231, 10.25, 20.531], [9.987, 6.952, 22.46], [1.235, 2.027, 24.274], [1.325, 1.545, 18.834], [8.189, 1.282, 18.102], [4.56, 2.939, 20.2], [9.962, 4.33, 20.186], [2.986, 8.423, 23.851], [4.735, 2.027, 24.275], [2.836, 0.262, 18.658], [8.127, 8.093, 16.83], [9.985, 1.7, 22.463], [4.602, 5.567, 20.559], [5.177, 7.159, 16.7], [4.736, 7.277, 24.276], [4.767, 6.782, 18.914], [6.485, 9.673, 22.267], [9.985, 4.424, 22.269], [4.245, 9.681, 16.575], [6.356, 9.475, 20.175], [8.012, 10.355, 14.12], [6.487, 8.422, 23.851], [1.157, 0.424, 20.614], [4.663, 8.217, 20.383], [4.732, 4.468, 24.224], [8.232, 4.469, 24.226], [3.216, 7.762, 14.88], [6.486, 1.7, 22.464], [9.371, 0.42, 15.701], [8.238, 7.277, 24.276], [4.736, 0.587, 22.751], [8.136, 2.968, 15.967], [2.876, 5.536, 18.567], [2.986, 4.423, 22.266], [3.02, 4.153, 20.163], [8.267, 6.529, 18.341], [1.234, 0.588, 22.748], [1.314, 8.387, 20.34], [4.736, 5.838, 22.751], [4.735, 9.717, 24.224], [8.234, 0.588, 22.751], [6.485, 4.422, 22.268], [8.008, 1.636, 13.401], [3.054, 9.455, 20.157], [1.234, 9.718, 24.222], [-0.22, 5.458, 18.488], [8.338, 5.704, 20.435], [2.986, 9.672, 22.266], [9.986, 3.173, 23.852], [1.205, 6.902, 18.977], [1.235, 5.838, 22.751], [1.234, 7.277, 24.276], [1.639, 9.802, 15.922], [0.273, 2.616, 17.297], [2.822, 2.833, 18.16], [1.176, 3.105, 20.135], [9.803, 7.986, 18.853], [4.501, 5.92, 14.651], [10.112, 8.935, 16.602], [2.204, 4.398, 16.797], [6.185, 2.904, 17.933], [8.582, 3.044, 19.968], [4.266, 4.572, 16.251], [6.08, 10.278, 18.378], [6.34, 4.664, 14.615], [1.263, 7.402, 16.911], [6.297, 5.444, 18.487], [8.093, 3.711, 13.769], [9.153, 1.803, 16.857], [2.842, 8.621, 16.367], [6.654, 10.167, 15.456], [9.529, 8.932, 14.089], [-0.042, 10.556, 18.287], [4.681, 1.512, 18.52], [6.588, 3.905, 20.062], [0.132, 3.819, 13.515]]}, "run_times": ["melt and quench of 2 cells with the learned potential PET-MAD, 64 runs (167 atoms): 3,238 to 5,527 s each on 4 vCPUs (AMD EPYC, Intel Xeon).", "r²SCAN relaxation, 128 runs (167 atoms): 131 to 953 s each on 16 vCPUs (AMD EPYC, Intel Xeon).", "HSE06 single point, 4 runs (167 atoms): 482 to 805 s each on 16 vCPUs (AMD EPYC, Intel Xeon)."]}